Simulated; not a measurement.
{"formula": "RbTiI3", "space_group": "P1", "property": "electric field gradients and quadrupole couplings", "method": {"name": "r²SCAN+U+rVV10 (U = 1.4 eV on Ti)", "program": "dft", "known_error": "In our tests on 74 crystals, none a known magnet or with a U, 83 quadrupole couplings lay typically 10% from the measured ones, but small ones can be far off, and in four salts with nearly degenerate d orbitals Fe's Mössbauer splittings were mostly 1.6 to 3 times too large."}, "notes": ["The gradients are for atoms at rest. Vzz is the tensor's principal value of largest size. A coupling is the size of eQVzz/h, for the isotope's tabulated quadrupole moment Q (Stone, IAEA, INDC(NDS)-0833, 2021). A site's number counts its element's sites in the structure's order.", "Spin–orbit coupling is left out, which can move the gradients at and beside I. In our tests it moved some heavy elements' by next to nothing, and Bi's in Bi₂Se₃ by over half.", "The gradients are those of the magnetic state, whose order, uneven filling of the orbitals or slight distortion can give a site a gradient or an asymmetry that the structure's symmetry forbids. Where it makes a site's atoms differ, the largest is given. An NQR line leaves out the hyperfine field of that order, which would split it.", "The remaining notes are on the crystal's structure and ground state.", "In our tests on five chlorides and bromides, the gap in r²SCAN with a U was up to 1.5 eV too narrow.", "r²SCAN+U+rVV10 can choose the wrong magnetic order, or give one to a crystal that really has none.", "With a U, an order of the d orbitals can distort a crystal far more than it really does."], "caution": "Some of these results are doubtful; see the notes after them.", "values": {"sites": {"Rb1": {"Vzz_1e21_V_per_m2": 1.61, "asymmetry": 0.51, "isotope": "87Rb", "quadrupole_coupling_size_MHz": 5.19, "highest_NQR_line_MHz": 2.71}, "Rb2": {"Vzz_1e21_V_per_m2": 1.53, "asymmetry": 0.72, "isotope": "87Rb", "quadrupole_coupling_size_MHz": 4.93, "highest_NQR_line_MHz": 2.67}, "Rb3": {"Vzz_1e21_V_per_m2": 1.59, "asymmetry": 0.54, "isotope": "87Rb", "quadrupole_coupling_size_MHz": 5.13, "highest_NQR_line_MHz": 2.68}, "Rb4": {"Vzz_1e21_V_per_m2": 1.59, "asymmetry": 0.51, "isotope": "87Rb", "quadrupole_coupling_size_MHz": 5.12, "highest_NQR_line_MHz": 2.67}, "Rb5": {"Vzz_1e21_V_per_m2": 1.45, "asymmetry": 0.87, "isotope": "87Rb", "quadrupole_coupling_size_MHz": 4.69, "highest_NQR_line_MHz": 2.62}, "Rb6": {"Vzz_1e21_V_per_m2": 1.53, "asymmetry": 0.63, "isotope": "87Rb", "quadrupole_coupling_size_MHz": 4.94, "highest_NQR_line_MHz": 2.63}, "Rb7": {"Vzz_1e21_V_per_m2": 1.53, "asymmetry": 0.75, "isotope": "87Rb", "quadrupole_coupling_size_MHz": 4.93, "highest_NQR_line_MHz": 2.68}, "Rb8": {"Vzz_1e21_V_per_m2": 1.5, "asymmetry": 0.68, "isotope": "87Rb", "quadrupole_coupling_size_MHz": 4.85, "highest_NQR_line_MHz": 2.61}, "Rb9": {"Vzz_1e21_V_per_m2": 1.58, "asymmetry": 0.54, "isotope": "87Rb", "quadrupole_coupling_size_MHz": 5.1, "highest_NQR_line_MHz": 2.67}, "Rb10": {"Vzz_1e21_V_per_m2": 1.59, "asymmetry": 0.47, "isotope": "87Rb", "quadrupole_coupling_size_MHz": 5.14, "highest_NQR_line_MHz": 2.66}, "Rb11": {"Vzz_1e21_V_per_m2": 1.56, "asymmetry": 0.68, "isotope": "87Rb", "quadrupole_coupling_size_MHz": 5.03, "highest_NQR_line_MHz": 2.7}, "Rb12": {"Vzz_1e21_V_per_m2": 1.57, "asymmetry": 0.64, "isotope": "87Rb", "quadrupole_coupling_size_MHz": 5.05, "highest_NQR_line_MHz": 2.69}, "Ti1": {"Vzz_1e21_V_per_m2": 4.21, "asymmetry": 0.7, "isotope": "49Ti", "quadrupole_coupling_size_MHz": 25.1, "highest_NQR_line_MHz": 5.1}, "Ti2": {"Vzz_1e21_V_per_m2": 4.3, "asymmetry": 0.63, "isotope": "49Ti", "quadrupole_coupling_size_MHz": 25.7, "highest_NQR_line_MHz": 5.28}, "Ti3": {"Vzz_1e21_V_per_m2": 4.2, "asymmetry": 0.7, "isotope": "49Ti", "quadrupole_coupling_size_MHz": 25.1, "highest_NQR_line_MHz": 5.1}, "Ti4": {"Vzz_1e21_V_per_m2": 4.2, "asymmetry": 0.7, "isotope": "49Ti", "quadrupole_coupling_size_MHz": 25.1, "highest_NQR_line_MHz": 5.1}, "Ti5": {"Vzz_1e21_V_per_m2": 4.25, "asymmetry": 0.69, "isotope": "49Ti", "quadrupole_coupling_size_MHz": 25.4, "highest_NQR_line_MHz": 5.17}, "Ti6": {"Vzz_1e21_V_per_m2": 4.25, "asymmetry": 0.68, "isotope": "49Ti", "quadrupole_coupling_size_MHz": 25.4, "highest_NQR_line_MHz": 5.17}, "Ti7": {"Vzz_1e21_V_per_m2": 4.21, "asymmetry": 0.7, "isotope": "49Ti", "quadrupole_coupling_size_MHz": 25.1, "highest_NQR_line_MHz": 5.11}, "Ti8": {"Vzz_1e21_V_per_m2": 4.2, "asymmetry": 0.69, "isotope": "49Ti", "quadrupole_coupling_size_MHz": 25.1, "highest_NQR_line_MHz": 5.1}, "Ti9": {"Vzz_1e21_V_per_m2": 4.28, "asymmetry": 0.63, "isotope": "49Ti", "quadrupole_coupling_size_MHz": 25.6, "highest_NQR_line_MHz": 5.25}, "Ti10": {"Vzz_1e21_V_per_m2": 4.21, "asymmetry": 0.7, "isotope": "49Ti", "quadrupole_coupling_size_MHz": 25.2, "highest_NQR_line_MHz": 5.11}, "Ti11": {"Vzz_1e21_V_per_m2": 4.25, "asymmetry": 0.67, "isotope": "49Ti", "quadrupole_coupling_size_MHz": 25.4, "highest_NQR_line_MHz": 5.18}, "Ti12": {"Vzz_1e21_V_per_m2": 4.25, "asymmetry": 0.68, "isotope": "49Ti", "quadrupole_coupling_size_MHz": 25.4, "highest_NQR_line_MHz": 5.17}, "I1": {"Vzz_1e21_V_per_m2": -14.4, "asymmetry": 0.87, "Vzz_axis": "at 88° to its shortest bond (to Ti)", "isotope": "127I", "quadrupole_coupling_size_MHz": 240, "highest_NQR_line_MHz": 64.7}, "I2": {"Vzz_1e21_V_per_m2": -12.8, "asymmetry": 0.93, "Vzz_axis": "at 84° to its shortest bond (to Ti)", "isotope": "127I", "quadrupole_coupling_size_MHz": 213, "highest_NQR_line_MHz": 57.0}, "I3": {"Vzz_1e21_V_per_m2": -14.5, "asymmetry": 0.88, "Vzz_axis": "at 88° to its shortest bond (to Ti)", "isotope": "127I", "quadrupole_coupling_size_MHz": 241, "highest_NQR_line_MHz": 65.1}, "I4": {"Vzz_1e21_V_per_m2": -12.9, "asymmetry": 0.94, "Vzz_axis": "at 84° to its shortest bond (to Ti)", "isotope": "127I", "quadrupole_coupling_size_MHz": 214, "highest_NQR_line_MHz": 57.2}, "I5": {"Vzz_1e21_V_per_m2": -14.6, "asymmetry": 0.8, "Vzz_axis": "at 87° to its shortest bond (to Ti)", "isotope": "127I", "quadrupole_coupling_size_MHz": 243, "highest_NQR_line_MHz": 66.3}, "I6": {"Vzz_1e21_V_per_m2": -14.6, "asymmetry": 0.81, "Vzz_axis": "at 87° to its shortest bond (to Ti)", "isotope": "127I", "quadrupole_coupling_size_MHz": 243, "highest_NQR_line_MHz": 66.3}, "I7": {"Vzz_1e21_V_per_m2": -14.3, "asymmetry": 0.62, "Vzz_axis": "at 88° to its shortest bond (to Ti)", "isotope": "127I", "quadrupole_coupling_size_MHz": 239, "highest_NQR_line_MHz": 67.2}, "I8": {"Vzz_1e21_V_per_m2": -14.4, "asymmetry": 0.73, "Vzz_axis": "at 88° to its shortest bond (to Ti)", "isotope": "127I", "quadrupole_coupling_size_MHz": 240, "highest_NQR_line_MHz": 66.4}, "I9": {"Vzz_1e21_V_per_m2": -12.4, "asymmetry": 0.76, "Vzz_axis": "at 88° to its shortest bond (to Ti)", "isotope": "127I", "quadrupole_coupling_size_MHz": 206, "highest_NQR_line_MHz": 56.5}, "I10": {"Vzz_1e21_V_per_m2": -16.7, "asymmetry": 0.54, "Vzz_axis": "at 88° to its shortest bond (to Ti)", "isotope": "127I", "quadrupole_coupling_size_MHz": 278, "highest_NQR_line_MHz": 79.3}, "I11": {"Vzz_1e21_V_per_m2": -12.7, "asymmetry": 0.85, "Vzz_axis": "at 88° to its shortest bond (to Ti)", "isotope": "127I", "quadrupole_coupling_size_MHz": 211, "highest_NQR_line_MHz": 57.3}, "I12": {"Vzz_1e21_V_per_m2": -12.7, "asymmetry": 0.71, "Vzz_axis": "at 85° to its shortest bond (to Ti)", "isotope": "127I", "quadrupole_coupling_size_MHz": 211, "highest_NQR_line_MHz": 58.7}, "I13": {"Vzz_1e21_V_per_m2": -12.5, "asymmetry": 0.72, "Vzz_axis": "at 85° to its shortest bond (to Ti)", "isotope": "127I", "quadrupole_coupling_size_MHz": 209, "highest_NQR_line_MHz": 57.8}, "I14": {"Vzz_1e21_V_per_m2": -14.3, "asymmetry": 0.73, "Vzz_axis": "at 88° to its shortest bond (to Ti)", "isotope": "127I", "quadrupole_coupling_size_MHz": 239, "highest_NQR_line_MHz": 66.0}, "I15": {"Vzz_1e21_V_per_m2": -14.3, "asymmetry": 0.69, "Vzz_axis": "at 90° to its shortest bond (to Ti)", "isotope": "127I", "quadrupole_coupling_size_MHz": 238, "highest_NQR_line_MHz": 66.4}, "I16": {"Vzz_1e21_V_per_m2": -12.6, "asymmetry": 0.85, "Vzz_axis": "at 88° to its shortest bond (to Ti)", "isotope": "127I", "quadrupole_coupling_size_MHz": 210, "highest_NQR_line_MHz": 56.8}, "I17": {"Vzz_1e21_V_per_m2": -14.8, "asymmetry": 0.73, "Vzz_axis": "at 90° to its shortest bond (to Ti)", "isotope": "127I", "quadrupole_coupling_size_MHz": 247, "highest_NQR_line_MHz": 68.3}, "I18": {"Vzz_1e21_V_per_m2": -14.8, "asymmetry": 0.72, "Vzz_axis": "at 90° to its shortest bond (to Ti)", "isotope": "127I", "quadrupole_coupling_size_MHz": 246, "highest_NQR_line_MHz": 68.1}, "I19": {"Vzz_1e21_V_per_m2": -14.8, "asymmetry": 0.84, "Vzz_axis": "at 88° to its shortest bond (to Ti)", "isotope": "127I", "quadrupole_coupling_size_MHz": 246, "highest_NQR_line_MHz": 66.7}, "I20": {"Vzz_1e21_V_per_m2": -14.8, "asymmetry": 0.84, "Vzz_axis": "at 88° to its shortest bond (to Ti)", "isotope": "127I", "quadrupole_coupling_size_MHz": 247, "highest_NQR_line_MHz": 67.0}, "I21": {"Vzz_1e21_V_per_m2": -12.4, "asymmetry": 0.99, "isotope": "127I", "quadrupole_coupling_size_MHz": 207, "highest_NQR_line_MHz": 54.8}, "I22": {"Vzz_1e21_V_per_m2": -14.6, "asymmetry": 0.79, "Vzz_axis": "at 86° to its shortest bond (to Ti)", "isotope": "127I", "quadrupole_coupling_size_MHz": 243, "highest_NQR_line_MHz": 66.5}, "I23": {"Vzz_1e21_V_per_m2": -12.5, "asymmetry": 1.0, "isotope": "127I", "quadrupole_coupling_size_MHz": 208, "highest_NQR_line_MHz": 55.1}, "I24": {"Vzz_1e21_V_per_m2": -14.6, "asymmetry": 0.81, "Vzz_axis": "at 86° to its shortest bond (to Ti)", "isotope": "127I", "quadrupole_coupling_size_MHz": 243, "highest_NQR_line_MHz": 66.5}, "I25": {"Vzz_1e21_V_per_m2": -14.3, "asymmetry": 0.64, "Vzz_axis": "at 88° to its shortest bond (to Ti)", "isotope": "127I", "quadrupole_coupling_size_MHz": 238, "highest_NQR_line_MHz": 66.9}, "I26": {"Vzz_1e21_V_per_m2": -14.3, "asymmetry": 0.61, "Vzz_axis": "at 88° to its shortest bond (to Ti)", "isotope": "127I", "quadrupole_coupling_size_MHz": 239, "highest_NQR_line_MHz": 67.3}, "I27": {"Vzz_1e21_V_per_m2": -12.6, "asymmetry": 0.73, "Vzz_axis": "at 85° to its shortest bond (to Ti)", "isotope": "127I", "quadrupole_coupling_size_MHz": 209, "highest_NQR_line_MHz": 57.9}, "I28": {"Vzz_1e21_V_per_m2": -14.5, "asymmetry": 0.73, "Vzz_axis": "at 88° to its shortest bond (to Ti)", "isotope": "127I", "quadrupole_coupling_size_MHz": 241, "highest_NQR_line_MHz": 66.7}, "I29": {"Vzz_1e21_V_per_m2": -12.6, "asymmetry": 0.85, "Vzz_axis": "at 88° to its shortest bond (to Ti)", "isotope": "127I", "quadrupole_coupling_size_MHz": 210, "highest_NQR_line_MHz": 56.9}, "I30": {"Vzz_1e21_V_per_m2": -16.9, "asymmetry": 0.61, "Vzz_axis": "at 88° to its shortest bond (to Ti)", "isotope": "127I", "quadrupole_coupling_size_MHz": 281, "highest_NQR_line_MHz": 79.3}, "I31": {"Vzz_1e21_V_per_m2": -12.8, "asymmetry": 0.84, "Vzz_axis": "at 87° to its shortest bond (to Ti)", "isotope": "127I", "quadrupole_coupling_size_MHz": 213, "highest_NQR_line_MHz": 57.9}, "I32": {"Vzz_1e21_V_per_m2": -12.3, "asymmetry": 0.86, "Vzz_axis": "at 88° to its shortest bond (to Ti)", "isotope": "127I", "quadrupole_coupling_size_MHz": 205, "highest_NQR_line_MHz": 55.3}, "I33": {"Vzz_1e21_V_per_m2": -14.5, "asymmetry": 0.67, "Vzz_axis": "at 90° to its shortest bond (to Ti)", "isotope": "127I", "quadrupole_coupling_size_MHz": 241, "highest_NQR_line_MHz": 67.3}, "I34": {"Vzz_1e21_V_per_m2": -12.6, "asymmetry": 0.7, "Vzz_axis": "at 85° to its shortest bond (to Ti)", "isotope": "127I", "quadrupole_coupling_size_MHz": 210, "highest_NQR_line_MHz": 58.4}, "I35": {"Vzz_1e21_V_per_m2": -14.7, "asymmetry": 0.74, "Vzz_axis": "at 90° to its shortest bond (to Ti)", "isotope": "127I", "quadrupole_coupling_size_MHz": 245, "highest_NQR_line_MHz": 67.6}, "I36": {"Vzz_1e21_V_per_m2": -14.5, "asymmetry": 0.66, "Vzz_axis": "at 90° to its shortest bond (to Ti)", "isotope": "127I", "quadrupole_coupling_size_MHz": 241, "highest_NQR_line_MHz": 67.3}}}, "structure": {"cell": {"a": 6.936, "b": 13.943, "c": 24.178, "alpha": 89.93, "beta": 89.96, "gamma": 89.87}, "sites": [["Rb", "1a", 0, 0, 0], ["Rb", "1a", 0.0001, 0.0038, 0.3411], ["Rb", "1a", 0.0014, 0.4893, 0.1717], ["Rb", "1a", 0.0006, 0.4988, 0.4996], ["Rb", "1a", 0.0011, 0.5037, 0.8405], ["Rb", "1a", 0.003, 0.9909, 0.6715], ["Rb", "1a", 0.4977, 0.6574, 0.0002], ["Rb", "1a", 0.5003, 0.1584, 0.5008], ["Rb", "1a", 0.5004, 0.6728, 0.6698], ["Rb", "1a", 0.5006, 0.1733, 0.1704], ["Rb", "1a", 0.5033, 0.6624, 0.341], ["Rb", "1a", 0.5041, 0.164, 0.8407], ["Ti", "1a", 0.1991, 0.831, 0.5036], ["Ti", "1a", 0.1995, 0.331, 0.0039], ["Ti", "1a", 0.2006, 0.8314, 0.8373], ["Ti", "1a", 0.204, 0.3312, 0.3374], ["Ti", "1a", 0.3539, 0.3314, 0.671], ["Ti", "1a", 0.3551, 0.8313, 0.171], ["Ti", "1a", 0.6984, 0.8313, 0.8374], ["Ti", "1a", 0.7012, 0.8308, 0.5035], ["Ti", "1a", 0.7017, 0.3311, 0.0036], ["Ti", "1a", 0.7017, 0.3312, 0.3375], ["Ti", "1a", 0.8539, 0.3312, 0.671], ["Ti", "1a", 0.8551, 0.8311, 0.171], ["I", "1a", 0.1038, 0.2704, 0.58], ["I", "1a", 0.1041, 0.4982, 0.6865], ["I", "1a", 0.1048, 0.7719, 0.0796], ["I", "1a", 0.1054, 0.9979, 0.1873], ["I", "1a", 0.1066, 0.2231, 0.7462], ["I", "1a", 0.108, 0.7219, 0.2456], ["I", "1a", 0.4468, 0.9277, 0.4237], ["I", "1a", 0.4473, 0.9321, 0.7584], ["I", "1a", 0.4494, 0.4052, 0.0911], ["I", "1a", 0.4489, 0.4269, 0.9233], ["I", "1a", 0.449, 0.8979, 0.9274], ["I", "1a", 0.4499, 0.6627, 0.4958], ["I", "1a", 0.4506, 0.1629, 0.9949], ["I", "1a", 0.4508, 0.4311, 0.258], ["I", "1a", 0.4508, 0.9042, 0.5914], ["I", "1a", 0.4522, 0.3987, 0.4272], ["I", "1a", 0.4517, 0.6627, 0.8256], ["I", "1a", 0.4552, 0.1625, 0.3263], ["I", "1a", 0.603, 0.4391, 0.5956], ["I", "1a", 0.604, 0.9405, 0.0962], ["I", "1a", 0.6053, 0.1644, 0.6552], ["I", "1a", 0.6063, 0.3923, 0.7619], ["I", "1a", 0.6066, 0.6646, 0.1543], ["I", "1a", 0.6073, 0.8907, 0.2623], ["I", "1a", 0.9458, 0.9995, 0.8458], ["I", "1a", 0.9492, 0.4994, 0.3454], ["I", "1a", 0.949, 0.7592, 0.7493], ["I", "1a", 0.9488, 0.763, 0.414], ["I", "1a", 0.949, 0.9996, 0.515], ["I", "1a", 0.9504, 0.2302, 0.0828], ["I", "1a", 0.9495, 0.4996, 0.0159], ["I", "1a", 0.9513, 0.2625, 0.9144], ["I", "1a", 0.9509, 0.7353, 0.9177], ["I", "1a", 0.9524, 0.258, 0.2498], ["I", "1a", 0.952, 0.7292, 0.5822], ["I", "1a", 0.9542, 0.2362, 0.4181]], "relaxed_in": "r²SCAN+U+rVV10 (U = 1.4 eV on Ti)", "starting_structure": "a measured one from the Crystallography Open Database"}, "ground_state": {"method": "r²SCAN+U+rVV10", "program": "dft", "energy_above_hull_meV_per_atom": 0, "magnetic_order": "ferrimagnetic"}, "notes_on_the_results": {"notes": ["By Löwdin's projections, I10's p orbital along the axis of Vzz holds 1.93 electrons, and the two across it 1.81 each on average; I17's p orbital along the axis of Vzz holds 1.92 electrons, and the two across it 1.81 each on average; I30's p orbital along the axis of Vzz holds 1.93 electrons, and the two across it 1.81 each on average. These counts move charge from anions to cations, so they compare only between sites with like neighbours, and to about 0.03 electron. In our tests an imbalance of under 0.2 electron followed the gradient poorly.", "Where the asymmetry is near 1, Vzz's sign and axis say little.", "The remaining notes are on the crystal's structure and ground state.", "The crystal's structure is within 0.1 Å of space group P6_3.", "The crystal's relaxation began in space group P6_3cm with 30 atoms in the primitive cell, and didn't keep that symmetry.", "Its opposed Ti moments are equal, as in an antiferromagnet, and it counts as ferrimagnetic only because no symmetry relates their sites.", "The electrons with a U may settle in several states, and this is the lowest that a search found in this cell."]}, "run_times": {"this_property": ["r²SCAN+U+rVV10 single point with electric field gradients (60 atoms, 16 k-points, spin-polarised): 9.8 min on 32 vCPUs (AMD EPYC).", "r²SCAN+U+rVV10 single point (60 atoms, 16 k-points, spin-polarised): 15 min on 32 vCPUs (AMD EPYC).", "Together these used 13 vCPU-hours."]}}